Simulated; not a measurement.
{"property": "core-level binding energies and their shifts (XPS)", "surface": "hydroxylated α-Al₂O₃(0001), with 15.3 bridging OH per nm²", "species": "What this step leaves on the surface.", "step": "First ligand exchange, on hydroxylated α-Al₂O₃(0001), with 15.3 bridging OH per nm²: CoCp₂ binds at O–H and loses Cp as CpH", "equation": "O–H* + CoCp₂ → O–Co(C₅H₅)* + CpH", "notation": "A star marks what is bound to the surface. Cp is cyclopentadienyl.", "molecules": ["CoCp₂, bis(cyclopentadienyl)cobalt", "CpH, cyclopentadiene"], "structure_from": "r²SCAN+rVV10 in our DFT code relaxed it, after a search with a learned potential. In that functional the step's energy is +0.38 eV, where a negative one is downhill. That doesn't show that the step occurs, and the product may have lower forms.", "series": ["Core levels after a step on several surfaces: CoCp₂ binds at X–H and loses Cp as CpH, changing the surface", "Core levels after a step on hydroxylated α-Al₂O₃(0001), with 15.3 bridging OH per nm²: M(C₅H₅)₂ binds at O–H and loses Cp as CpH, changing the central atom M", "Core levels after a step on hydroxylated α-Al₂O₃(0001), with 15.3 bridging OH per nm²: CoL₂ binds at O–H and loses L as HL, changing the ligand L", "Core levels after a step on hydroxylated α-Al₂O₃(0001), with 15.3 bridging OH per nm²: a precursor of Co binds at O–H and loses Cp as CpH, changing the rest of the precursor", "Core levels after a step on hydroxylated α-Al₂O₃(0001), with 15.3 bridging OH per nm²: CoCp₂ loses one Cp after another, the first as it arrives from the gas, changing the number of ligands already lost"], "slab": "The slab was cut from the bulk crystal, with 4 Al–O₃–Al layers, of which the lowest is held. Each outer Al was replaced by three H. Its back is bare and relaxed. Here its cell has 49 Al, 84 O, 25 H, Co and 5 C in all, on 1.37 nm², which makes 0.73 of the added species per nm².", "definition": "A binding energy is the energy that takes one electron out of that atom's core shell, with the other electrons relaxed and the nuclei held, as in the main line of an X-ray photoelectron spectrum (XPS). It counts from the clean face's vacuum level, with the substrate's own lines held where they are on the clean face, as spectra are aligned in practice. A measured spectrum counts from the sample's Fermi level, and so lies several eV lower, so it's the distances between the lines here, the substrate's included, that compare with one. A shift is this line less the other, so that a positive one is a higher binding energy. Its initial-state part is the change in the depth of the shell's Kohn–Sham level without a hole, and its final-state part is the rest, which is negative where the hole is better screened. Satellites, multiplets and vibrations are left out.", "method": "Plane-wave PAW DFT in VASP 6.6.1, in r²SCAN, HSE06 and PBEsol, all on that one structure, with a cutoff of 450 eV, real-space projectors, Gaussian smearing of 0.05 eV, the Γ point, and the Coulomb kernel cut off across the vacuum. The PAW files are Al_GW, O, H, Co and C. Each energy is the difference of two self-consistent total energies, with and without the hole (ΔSCF). The hole is spherical and has no spin, and the rest of the core is frozen. The runs are spin-polarised, with the total moment held at 3 μB. The electron leaves the slab. Our own classical correction turns the thin slab, with a hole in every cell, into a thick solid with one hole. It treats the hole as a charge in a layered dielectric (after Komsa and Pasquarello, Phys. Rev. Lett. 110, 095505, 2013), whose permittivity is the slab's own answer to a field in r²SCAN. With a hole the bands' fillings are held, with few or no empty bands, so VASP's warnings of too few bands and of their order are expected. The energy is minimised until a step gains under 3 meV, or for at most 21 steps (twice, if those still gain over 30), in PBEsol from the ground state's orbitals, and then in each other functional from the last one's. That aims at the state which grows out of the ground state, though where the hole pulls an empty level down, electrons can drift into it. Charges are Bader's, from critic2, and count the hole's own. They're only a rough guide to a shift, since a hole makes its atom's basin swell, and the border between two atoms of one element moves easily. So a species' gain of Bader electrons overstates what the hole draws from the slab, most of all where its atom is bonded to the surface. A bond here is a distance within about 0.4 Å of the sum of two covalent radii.", "scale": "The calculation gives only differences, so each functional is made to match one measured line of each element, which no shift depends on: Co 2p3/2 at 778.06 eV from the Fermi level in CoTe₂ (as given by Shelke et al., 2025), with HSE06 made to match r²SCAN on CoCp(CO)2 gas instead; C 1s at 290.84 eV in CH4 gas (as given by Wang and Chong, 2025); O 1s at 539.9 eV in H2O gas (as given by Ozaki et al., 2016); Al 2p3/2 at 72.7 eV from the Fermi level in aluminium (as given by Preobrajenski et al., 2021), with HSE06 made to match r²SCAN on AlCl3 gas instead. ", "known_errors": "Our lab check was on OH, water and small molecules on oxides, half of them on TiO₂. r²SCAN missed 14 measured shifts between two lines of one element in one sample by 0.30 eV on average, or 11% of their mean size (HSE06 by 0.31 eV and PBEsol by 0.29 eV), and by 1.1 at most, and had the right sign in 14 of the 14 of 0.2 eV or more. It missed 4 distances between lines of unlike elements by 0.34 eV on average, or 0.16% (HSE06 by 0.26 eV and PBEsol by 0.53 eV), and by 0.5 at most. That met our own marks. It had no case like this one, with such a species on this sort of substrate, so these values' errors may be larger. A transition metal's own line in a compound is less sure: r²SCAN missed 6 measured shifts of Ti, Cr, Fe and Co between gases by 0.45 eV on average, or 18% (HSE06 by 0.30 eV). The scale of Co and Al is set in a metallic crystal, and carries over to other materials less well. On such scales r²SCAN's binding energies of gases were off from measurements by -0.1 to +0.1 eV for Sn, -1.2 to -0.3 eV for Ti, -1.1 to -0.3 eV for Cr, +0.3 to +0.4 eV for Fe and +0.2 to +0.9 eV for Co (at most 0.3%), and no other element was tested. A distance between such a line and another element's has that error too, and shifts between like compounds should be surer. On the molecules by which we chose the PAW files, r²SCAN's shifts differed on average from those of all-electron PySCF, whose whole core relaxes, by 0.04 eV for Co (5%; 2 molecules; 0.17 eV in the final-state part alone), 0.05 eV for C (1%; 10 molecules; 0.03 eV in the final-state part alone), 0.03 eV for O (2%; 8 molecules; 0.05 eV in the final-state part alone) and 0.15 eV for Al (6%; 6 molecules; 0.09 eV in the final-state part alone). In tests on a few insulators and semiconductors, a line moved by 0.03 eV on average and 0.16 at most with the holes twice as far apart, at the same coverage (21 holes, in PBEsol); by 0.03 eV on average and 0.10 at most with a thicker slab (9 holes, in PBEsol); by 0.01 eV on average and 0.08 at most with a finer k-mesh (15 holes, in PBEsol); by 0.03 eV on average and 0.13 at most with a cutoff of 600 eV and exact projectors (9 holes, in r²SCAN). Between our thin slabs of one compound, the distance of the substrate's own lines from each other varies by up to about 0.4 eV (0.7 in SrTiO₃). No shift of a surface species from a free molecule was checked against measurements, and such a one also has the error of the face's vacuum level. The lines are for this coverage, and include the field of the species in the other cells. In three PBEsol tests outside metals, a quarter of the coverage moved a line by 0.14 to 0.37 eV, or 14 to 27% of the species' change to the vacuum level. A line also depends on its structure: bonds 0.02 Å shorter moved one molecule's Hf 4f by 0.22 eV.", "doubts_on_the_structure": ["The program warned of the electronic state or energy of the lowest product (changed spin)."], "substrate": {"about": "Its own lines are of a hole on one atom near the clean slab's middle, which is only 4 Å under its outermost atoms, moved by their initial-state shifts to the mean of that element's atoms there.", "binding_energy_eV": {"Al 2p3/2": {"r²SCAN": 77.52, "HSE06": 77.42, "PBEsol": 77.28}, "O 1s": {"r²SCAN": 534.24, "HSE06": 534.16, "PBEsol": 534.34}}, "standard_deviation_of_those_atoms'_levels_in_r²SCAN_eV": {"Al": 0.13, "O": 0.04}, "electronic_permittivity_in_the_slab's_middle_in_r²SCAN": 3.1, "change_of_the_vacuum_level_from_the_clean_face's_in_r²SCAN_eV": 0.64}, "lines": [{"line": "Co 2p3/2", "atom": "Co1", "which_is": "Co in C5H5Co, bonded to 5 C, and to 3 O of the surface", "atoms_like_it_with_itself": 1, "bond_lengths_ang": {"C": [2.17, 2.21, 2.23, 2.32, 2.32], "surface O": [1.9, 2.14, 2.22]}, "height_over_the_clean_face's_outermost_heavy_atom_ang": 1.5, "doubt": "Its energy was slow to settle, probably as electrons drifted into a level that the hole pulls down. So every functional's value may include some or all of that transfer, and a measured line may be split, or lie higher. The atom has a moment, so its measured line is split by the hole's spin, and this is only about the mean of those parts. The functionals differ by over 1 eV, which is far more than usual.", "binding_energy_eV": {"r²SCAN": 784.17, "HSE06": 785.23, "PBEsol": 783.56}, "shifts": [{"from": "free CoCp(CO)2's Co bonded to 7 C", "eV": {"r²SCAN": -2.31, "HSE06": -1.25, "PBEsol": -2.87}, "initial-state_part_in_r²SCAN_eV": -1.97, "final-state_part_in_r²SCAN_eV": -0.34}], "in_r²SCAN": {"bader_charge_without_and_with_the_hole_e": [1.17, 0.99], "species'_gain_of_bader_electrons_with_the_hole": 0.6, "moment_without_and_with_the_hole_muB": [2.54, 1.42], "correction_for_the_hole's_images_already_included_eV": 2.41}}, {"line": "C 1s", "atom": "C2", "which_is": "C in C5H5Co, bonded to H, 2 C and Co", "atoms_like_it_with_itself": 5, "bond_lengths_ang": {"H": [1.08], "C": [1.41, 1.42], "Co": [2.32]}, "height_over_the_clean_face's_outermost_heavy_atom_ang": 3.3, "binding_energy_eV": {"r²SCAN": 288.38, "HSE06": 288.49, "PBEsol": 288.4}, "shifts": [{"from": "free CH4's C bonded to 4 H", "eV": {"r²SCAN": -2.46, "HSE06": -2.35, "PBEsol": -2.44}, "initial-state_part_in_r²SCAN_eV": -0.14, "final-state_part_in_r²SCAN_eV": -2.32}], "in_r²SCAN": {"bader_charge_without_and_with_the_hole_e": [-0.14, -1.24], "species'_gain_of_bader_electrons_with_the_hole": 0.18, "range_of_the_like_atoms'_initial-state_shifts_from_this_one_eV": [-0.02, 0.05], "correction_for_the_hole's_images_already_included_eV": 2.61}}, {"line": "O 1s", "atom": "O3", "which_is": "surface O bonded to H and 2 Al, and to Co of the species", "atoms_like_it_with_itself": 2, "bond_lengths_ang": {"H": [0.97], "Al": [1.83, 2.02], "species Co": [2.22]}, "hydrogen_bonds": ["donated to O, 1.97 Å from the H"], "height_over_the_clean_face's_outermost_heavy_atom_ang": 0.1, "binding_energy_eV": {"r²SCAN": 535.59, "HSE06": 535.56, "PBEsol": 535.55}, "shifts": [{"from": "the substrate's own line", "eV": {"r²SCAN": 1.35, "HSE06": 1.4, "PBEsol": 1.21}, "initial-state_part_in_r²SCAN_eV": 0.88, "final-state_part_in_r²SCAN_eV": 0.47}], "in_r²SCAN": {"bader_charge_without_and_with_the_hole_e": [-1.46, -0.91], "correction_for_the_hole's_images_already_included_eV": 2.25}}, {"line": "O 1s", "atom": "O4", "which_is": "surface O bonded to 2 Al, and to Co of the species", "atoms_like_it_with_itself": 1, "bond_lengths_ang": {"Al": [1.77, 1.85], "species Co": [1.9]}, "hydrogen_bonds": ["accepted from O, 2.13 Å from the H"], "height_over_the_clean_face's_outermost_heavy_atom_ang": -0.1, "binding_energy_eV": {"r²SCAN": 533.1, "HSE06": 533.03, "PBEsol": 533.29}, "shifts": [{"from": "the substrate's own line", "eV": {"r²SCAN": -1.14, "HSE06": -1.13, "PBEsol": -1.05}, "initial-state_part_in_r²SCAN_eV": -0.99, "final-state_part_in_r²SCAN_eV": -0.15}], "in_r²SCAN": {"bader_charge_without_and_with_the_hole_e": [-1.5, -0.88], "correction_for_the_hole's_images_already_included_eV": 2.28}}], "agreement_of_the_functionals": {"shifts_whose_sign_they_agree_on": 4, "shifts_whose_sign_they_disagree_on": 0, "their_mean_span": "0.50 eV, or 28% of the shifts' mean size"}, "clean_face's_top_atoms'_binding_energies_in_r²SCAN_eV": ["O bonded to H and 2 Al, 0.0 Å deep: 535.89", "O bonded to 4 Al, 2.2 Å deep: 534.48"], "structure": {"about": "In Å, with z along the outward normal. The atoms with lines are numbered, and the rest of the species and the slab's nearest atoms follow.", "cell_ang": [[12.576, 0.0, 0.0], [-6.288, 10.891, 0.0], [0.0, 0.0, 21.0]], "atoms": ["Co1 0.00 0.00 0.00", "C2 -0.38 -1.30 1.89", "O3 0.02 1.74 -1.39", "O4 -0.98 -0.63 -1.51", "C -0.52 0.99 1.91", "C 0.86 0.63 1.88", "C 0.94 -0.79 1.86", "C -1.28 -0.21 1.92", "H -0.91 1.99 1.94", "H 1.70 1.32 1.92", "H 1.85 -1.37 1.85", "H -0.66 -2.35 1.85", "H -2.36 -0.27 1.90", "H -0.78 2.26 -1.26", "Al -2.50 -0.26 -2.31", "Al 1.10 2.84 -2.36", "Al 0.12 0.23 -2.73", "H -1.32 -2.73 -1.42", "O 1.54 -0.27 -1.45", "H -2.43 2.00 -1.35", "O -1.43 0.72 -3.63", "O 1.33 1.39 -3.61", "H -3.23 -1.65 -0.64", "H 2.29 0.36 -1.41", "O 2.63 2.37 -1.52", "O -2.25 -1.71 -3.63", "O 0.66 4.37 -1.47", "O 0.58 -1.36 -3.63", "O -0.32 3.31 -3.60", "O -3.66 -1.38 -1.46", "O -3.03 1.26 -1.44", "O -1.90 3.87 -1.46", "O 0.83 -2.94 -1.47", "O -2.04 -3.38 -1.45", "H 2.75 2.58 -0.60", "H 3.65 -2.04 -0.60", "H 1.18 -3.18 -0.61"]}, "run_times": ["the ground state of a slab in VASP, in PBEsol and then r²SCAN and then HSE06, with its answer to a field (164 atoms): 2,406 s on 16 vCPUs (AMD EPYC).", "a core hole of a slab in VASP, in PBEsol and then r²SCAN and then HSE06, 4 runs (164 atoms): 1,807 to 3,685 s each on 16 vCPUs (AMD EPYC, Intel Xeon)."]}